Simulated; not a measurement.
{"formula": "CdNi2TeO6", "space_group": "R3", "property": "relaxed structure and formation energy", "method": {"name": "r²SCAN+U (U = 2.4 eV on Ni)", "program": "dft", "known_error": "On oxides and halides with a U in our tests, it missed measured formation enthalpies by 0.03 eV per atom and volumes by 1% on average. Its competing phases and elements may have used any of our builds. Put on one zero, their energies agreed within 0.13 meV per atom in nine of ten, but about one magnetic run in fifty ended in another state."}, "notes": ["A learned potential took the relaxation's first steps, and DFT finished it. No distortion of lower symmetry was looked for, except any that an order of spins or orbitals brings, so the crystal may be unstable against one.", "The values with spin–orbit coupling rest on a further run, with no atom moved and the spins started along c. All the others leave it out.", "The hull is built from a list of measured and predicted phases of these elements, in the same method. Most of those were relaxed by a learned potential and then loosely by DFT, which in a few left the potential's cell as it was.", "The energies of the metals with a U, and of O₂, F₂ and Cl₂, each have a shift that is fitted to measured formation enthalpies.", "A label such as Ni1 counts that element's sites, in the structure's order.", "The formation energy is relative to hcp Cd, Ni's fitted energy, trigonal Te and O₂'s fitted energy.", "Our list of phases has no other structure of this formula, so none was compared.", "In our tests on oxides of divalent Mn or Ni, the gap in r²SCAN with a U was mostly too narrow, by up to 1.8 eV.", "r²SCAN+U can choose the wrong magnetic order, or give one to a crystal that really has none."], "structure": {"cell": {"a": 5.247, "c": 14.23}, "sites": [["Cd", "3a", 0, 0, 0], ["Ni", "3a", 0, 0, 0.2085], ["Ni", "3a", 0, 0, 0.7198], ["Te", "3a", 0, 0, 0.5203], ["O", "9b", 0.0176, 0.3385, 0.1212], ["O", "9b", 0.0691, 0.7016, 0.2766]], "relaxed_in": "r²SCAN+U (U = 2.4 eV on Ni)", "before_relaxation": {"source": "a calculated one from the Alexandria database", "space_group": "R3", "cell": {"a": 5.313, "c": 14.384}, "sites": [["Cd", "3a", 0, 0, 0], ["Ni", "3a", 0, 0, 0.2106], ["Ni", "3a", 0, 0, 0.722], ["Te", "3a", 0, 0, 0.5213], ["O", "9b", 0.0172, 0.3374, 0.1221], ["O", "9b", 0.0696, 0.7018, 0.2777]]}}, "values": {"formation_energy_eV_per_atom": -1.302, "energy_above_hull_meV_per_atom": 8, "band_gap_eV": 1.9, "gap_is_direct": false, "least_direct_gap_eV": 2.03, "density_g_per_cm3": 6.66, "volume_Å3_per_atom": 11.31, "magnetic_order": "ferrimagnetic", "kind_of_order_is_decided_in_this_method": true, "net_moment_μB_per_formula_unit": 0.0, "formation_energy_with_spin_orbit_eV_per_atom": -1.294, "band_gap_with_spin_orbit_eV": 1.89, "dimensions_of_bonding": 3, "is_polar": true, "nearest_neighbours_Å": {"Te–O": 1.93, "Ni–O": 2.02, "Cd–O": 2.18}, "neighbours": {"Cd": "6 O (3 at 2.18 and 3 at 2.44 Å) [CdO₆ octahedron, uneven bonds, angles 76 to 107°]", "Ni1": "6 O (3 at 2.02 and 3 at 2.13 Å) [NiO₆ octahedron, angles 78 to 99°]", "Ni2": "6 O (3 at 2.07 and 3 at 2.16 Å) [NiO₆ octahedron, angles 73 to 100°]", "Te": "6 O (3 at 1.93 and 3 at 1.96 Å) [TeO₆ octahedron, angles 82 to 99°]", "O1": "1 Te at 1.93 Å, 2 Ni at 2.07 and 2.13 Å and 1 Cd at 2.44 Å", "O2": "1 Te at 1.96 Å, 2 Ni at 2.02 and 2.16 Å and 1 Cd at 2.18 Å"}, "shortest_distances_of_other_pairs_Å": {"Cd–Ni": 2.97, "Ni–Ni": 3.75}, "lowest_mixture_of_other_formulas": [{"formula": "Ni3TeO6", "space_group": "R3", "share_of_atoms": 0.667, "formation_energy_eV_per_atom": -1.263, "structure_is_from": "the Materials Project"}, {"formula": "Cd3TeO6", "space_group": "R-3", "share_of_atoms": 0.333, "formation_energy_eV_per_atom": -1.404, "structure_is_from": "OQMD"}], "energy_above_that_mixture_meV_per_atom": 8}, "notes_on_the_results": {"notes": ["Through its 6 O, Cd shares a face with 1 Ni, edges with 3 Ni, and corners with 3 Ni and 6 Te. Through its 6 O, Ni1 shares a face with 1 Cd, edges with 3 Te, and corners with 3 Cd and 6 Ni (Ni–O–Ni 126 to 142°). Through its 6 O, Ni2 shares a face with 1 Te, edges with 3 Cd, and corners with 6 Ni (Ni–O–Ni 126 to 142°) and 3 Te. Through its 6 O, Te shares a face with 1 Ni, edges with 3 Ni, and corners with 6 Cd and 3 Ni.", "The relaxed crystal is itself among the listed phases, one from Alexandria.", "Its opposed Ni moments are equal, as in an antiferromagnet, and it counts as ferrimagnetic only because no symmetry relates their sites.", "Occupations of the d shells' natural orbitals, out of 1 for each spin, with U = 2.4 eV on Ni: Ni1, majority 1.00 × 3, 0.99 × 2 and minority 1.00 × 2, 0.99, 0.15 × 2; Ni2, majority 1.00 × 3, 0.99 × 2 and minority 1.00 × 3, 0.14 × 2.", "The band gap runs from the top of the valence bands at the zone-boundary point k = (0, 0, 1.5) in the spin of the positive moments to the bottom of the conduction bands at Γ in the other. The least direct gap within one spin lies at Γ. Here k is in the reciprocal axes of the conventional cell."]}, "run_times": {"relaxation_and_ground_state": ["The learned potential PET-OMat, first guess at the structure, which DFT may not use (10 atoms): 8 s on 4 vCPUs (Intel Xeon).", "r²SCAN+U single point, 3 runs (10 atoms, spin-polarised): from 14 s (98 k-points) to 27 s (7×7×7 k-mesh) on 4 vCPUs, summing to 65 s.", "r²SCAN+U relaxation, 2 runs (10 atoms, 98 k-points, spin-polarised): 14 s (6 steps) and 24 s (5 steps) on 4 vCPUs.", "r²SCAN+U relaxation (20 atoms, 49 k-points, spin-polarised, 5 steps): 4 s on one H100 GPU.", "r²SCAN+U single point, 7 runs (light settings): from 7 s (10 atoms, 98 k-points, spin-polarised) to 31 s (20 atoms, 49 k-points, spin-polarised) on 4 vCPUs, summing to 99 s.", "r²SCAN+U single point, 4 runs (20 atoms, spin-polarised, light settings): from 9 s (54 k-points) to 17 s (64 k-points) on 16 vCPUs, summing to 44 s.", "r²SCAN+U single point with band energies, 3 runs (10 atoms, spin-polarised): from 10 s (4×4×4 k-mesh, bands at 13 k-points) to 41 s (7×7×7 k-mesh, bands at 13 k-points) on 4 vCPUs, summing to 80 s.", "r²SCAN+U+SOC single point with band energies (10 atoms, 4×4×4 k-mesh, bands at 13 k-points): 78 s on 4 vCPUs (AMD EPYC 9R45).", "Together these used 36 vCPU-minutes and 4 s of an H100."]}}